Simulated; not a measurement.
{"formula": "Tl2PdSe2", "space_group": "Pbam", "property": "electric field gradients and quadrupole couplings", "method": {"name": "r²SCAN+rVV10", "program": "dft", "known_error": "In our tests on 74 crystals, 83 quadrupole couplings of various elements lay typically 10% from the measured ones, and within 25% four times in five, though small ones can be far off."}, "notes": ["The gradients are for atoms at rest. Vzz is the tensor's principal value of largest size.", "Spin–orbit coupling is left out, which can move the gradients at and beside Tl. In our tests it moved some heavy elements' by next to nothing, and Bi's in Bi₂Se₃ by over half.", "We haven't compared a gradient at Tl with measurement, so the known error doesn't cover it."], "caution": "Some of these results are doubtful; see the notes after them.", "structure": {"cell": {"a": 6.035, "b": 11.373, "c": 3.695}, "sites": [["Tl", "4g", 0.1131, 0.347, 0], ["Pd", "2a", 0, 0, 0], ["Se", "4h", 0.1795, 0.1124, 0.5]], "relaxed_in": "r²SCAN+rVV10", "starting_structure": "a calculated one from the Materials Project"}, "values": {"sites": {"Tl": {"Vzz_1e21_V_per_m2": -13.1, "asymmetry": 0.16}, "Pd": {"Vzz_1e21_V_per_m2": null}, "Se": {"Vzz_1e21_V_per_m2": -17.0, "asymmetry": 0.04, "Vzz_axis": "at 89° to its shortest bond (to Pd)"}}}, "ground_state": {"method": "r²SCAN+rVV10", "program": "dft", "energy_above_hull_meV_per_atom": 0, "magnetic_order": "none"}, "notes_on_the_results": {"notes": ["In 10²¹ V/m², Vzz comes out as −2.15 (asymmetry 0.57) at Pd. That isn't given as a value, since it's what is left of large parts that cancel, on which our codes have disagreed.", "Among the atoms of Se, Vzz lies along 2 different directions.", "By Löwdin's projections, Se's p orbital along the axis of Vzz holds 1.61 electrons, and the two across it 1.42 each on average. These counts move charge from anions to cations, so they compare only between sites with like neighbours, and to about 0.03 electron. In our tests an imbalance of under 0.2 electron followed the gradient poorly.", "At Tl, a coarser mesh of k-points may change the gradient by up to a quarter, or by 0.04 × 10²¹ V/m² where it is small.", "The remaining notes are on the crystal's structure and ground state.", "The ground state's bands, in r²SCAN+rVV10, touch or overlap only slightly, and that functional can close a real gap.", "Spin–orbit coupling takes the ground state's density of states at the Fermi level from 0.08 to 0.12 per eV per atom."]}, "run_times": {"this_property": ["r²SCAN+rVV10 single point with electric field gradients, 2 runs (10 atoms): 16 s (728 k-points) and 28 s (1,600 k-points) on 16 vCPUs (AMD EPYC).", "r²SCAN+rVV10 single point (10 atoms, 360 k-points): 15 s on 16 vCPUs (AMD EPYC).", "Together these used 16 vCPU-minutes."]}}